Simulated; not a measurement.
{"formula": "PdTe2", "space_group": "Pa-3", "property": "relaxed structure and formation energy", "method": {"name": "r²SCAN", "program": "dft", "known_error": "On compounds other than oxides and halides in our tests, it missed measured formation enthalpies by 0.06 eV per atom and volumes by 1.6% on average. Its competing phases and elements may have used any of our builds. Put on one zero, their energies agreed within 0.13 meV per atom in nine of ten, but about one magnetic run in fifty ended in another state."}, "notes": ["A learned potential took the relaxation's first steps, and DFT finished it. No distortion of lower symmetry was looked for, except any that an order of spins or orbitals brings, so the crystal may be unstable against one.", "The values with spin–orbit coupling rest on a further run, with no atom moved. All the others leave it out.", "The hull is built from a list of measured and predicted phases of these elements, in the same method. Most of those were relaxed by a learned potential and then loosely by DFT, which in a few left the potential's cell as it was.", "In our tests the cohesive energies of 22 transition metals missed by 0.4 eV per atom on average, and a compound carries its elements' errors in proportion.", "The states at the Fermi level are averaged over about 0.1 eV.", "The formation energy is relative to fcc Pd (ferromagnetic in r²SCAN, unlike the real metal; the moments lower that metal by about 10 meV per Pd atom) and trigonal Te."], "values": {"formation_energy_eV_per_atom": -0.29, "energy_above_hull_meV_per_atom": 43, "cohesive_energy_eV_per_atom": 3.17, "band_gap_eV": 0.0, "states_at_fermi_level_per_eV_per_atom": 0.42, "unenhanced_sommerfeld_coefficient_mJ_per_K2_per_mol_of_atoms": 0.99, "density_g_per_cm3": 8.11, "volume_Å3_per_atom": 24.69, "magnetic_order": "none", "formation_energy_with_spin_orbit_eV_per_atom": -0.284, "band_gap_with_spin_orbit_eV": 0.0, "states_at_fermi_level_with_spin_orbit_per_eV_per_atom": 0.43, "dimensions_of_bonding": 3, "is_polar": false, "nearest_neighbours_Å": {"Pd–Te": 2.76}, "neighbours": {"Pd": "6 Te at 2.76 Å [PdTe₆ octahedron, angles 85 to 95°]", "Te": "3 Pd at 2.76 Å and 1 Te at 2.93 Å"}, "lowest_mixture_of_other_formulas": [{"formula": "Pd3Te8", "space_group": "R-3", "share_of_atoms": 0.524, "formation_energy_eV_per_atom": -0.231, "structure_is_from": "Alexandria"}, {"formula": "Pd2Te3", "space_group": "P-3m1", "share_of_atoms": 0.476, "formation_energy_eV_per_atom": -0.334, "structure_is_from": "OQMD"}], "energy_above_that_mixture_meV_per_atom": -11}, "measured": ["Measured on Te2Pd (P-3m1): Sommerfeld coefficient 2 mJ/(K² mol of atoms) (from 0.4 to 3 K, from the normal state's heat capacity, on a single crystal).", "Measured on Te2Pd (P-3m1): band gap 0 eV (a metal, no gap).", "Measured on PdTe2 (C6, P-3m1): band gap 0 eV (a metal, no gap).", "Measured on PdTe2 (Cd(OH)2 (C6) type, P-3m1): density 8.3 g/cm³ (single crystal, X-ray density).", "Measured on PdTe2 (P-3m1): formation enthalpy -75.75 kJ/mol (298.15 K, solution calorimetry).", "Measured on Te2Pd (P-3m1): volume 23.90 Å³/atom (113 K, diffraction)."], "structure": {"cell": {"a": 6.667}, "sites": [["Pd", "4a", 0, 0, 0], ["Te", "8c", 0.373, 0.373, 0.373]], "relaxed_in": "r²SCAN", "before_relaxation": {"source": "a calculated one from the Alexandria database", "space_group": "Pa-3", "cell": {"a": 6.694}, "sites": [["Pd", "4a", 0, 0, 0], ["Te", "8c", 0.3726, 0.3726, 0.3726]]}}, "notes_on_the_results": {"notes": ["Through its 6 Te, Pd shares corners with 12 Pd (Pd–Te–Pd 117°).", "The crystal lies 43 meV per atom above another structure of this formula, a measured one (COD 2004955) in space group P-3m1. That structure has a formation energy of −0.334 eV per atom and 24.9 Å³ per atom, and is listed with 3 atoms in its primitive cell. On its own mesh of k-points, that structure's gap is zero in r²SCAN.", "No lower state came from starting with parallel or opposed spins. The first, coarse run had moments, which died in the relaxation.", "With spin–orbit coupling it has no gap, as the last band that the electrons could fill and the next overlap by at least 0.10 eV. Without it there is none, as they overlap by at least 0.13 eV. The two overlaps come from different k-points, so a change in them needn't all be the coupling's. With so many states at the Fermi level, that doesn't mean that it is near a gap."]}, "run_times": {"relaxation_and_ground_state": ["The learned potential PET-MAD, first guess at the structure, which DFT may not use (12 atoms): 17 s on 4 vCPUs (AMD EPYC).", "r²SCAN single point, 7 runs (12 atoms): from 14 s (128 k-points, light settings) to 40 s (432 k-points) on 4 vCPUs (Intel Xeon), summing to 2.6 min.", "r²SCAN single point, 4 runs (spin-polarised, light settings): from 7 s (24 atoms, 4×4×4 k-mesh) to 60 s (24 atoms, 64 k-points) on 16 vCPUs, summing to 92 s.", "r²SCAN relaxation, 3 runs (12 atoms, 5 steps): from 15 s (128 k-points, spin-polarised) to 21 s (432 k-points) on 16 vCPUs (Intel Xeon), summing to 53 s.", "r²SCAN single point with band energies (12 atoms, 250 k-points, bands at 58 k-points): 22 s on 16 vCPUs (Intel Xeon).", "r²SCAN single point with density of states (12 atoms, 54 k-points, 432-point k-mesh for the density of states): 28 s on 4 vCPUs (Intel Xeon).", "r²SCAN+SOC single point with density of states (12 atoms, 54 k-points, 432-point k-mesh for the density of states): 62 s on 16 vCPUs (AMD EPYC).", "r²SCAN+SOC single point with band energies, 2 runs (12 atoms, 54 k-points, bands at 10 k-points): 6 to 13 s each on 16 vCPUs.", "Together these used 80 vCPU-minutes."]}}